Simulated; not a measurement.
{"formula": "CuPtSbS2", "space_group": "Cmc2_1", "property": "Bader charges", "method": {"name": "r²SCAN, with Bader's analysis of the density", "program": "our DFT code", "known_error": "In our tests on over 100 crystals, our DFT code's and VASP's mean charges of an element differed by 0.01 e in the median, and by about 0.3 e at most, in perchlorates, where our DFT code's match a calculation with all the electrons."}, "notes": ["Sites are numbered by element in the order of the structure's list, and are given only where an element's atoms differ by 0.05 e or more.", "A Bader charge is not an oxidation state: in a salt it's usually smaller, and in an alloy it also counts how the atoms share the space.", "Our own script averages the atoms' charges, and gives any maximum of the density on a bond between two like atoms of a non-metal or metalloid to those atoms.", "Electrons between the atoms, as in an electride, count as an atom's unless the density has a maximum there.", "The values leave out spin–orbit coupling.", "The remaining notes are on the crystal's structure and ground state.", "r²SCAN puts Cu's and Ag's filled d levels too high, so such a compound's gap is typically 0.6 to 1.1 eV too narrow, and can close."], "values": {"mean_charges_e": {"Cu": 0.57, "Pt": -0.28, "Sb": 1.01, "S": -0.65}, "charges_of_unlike_sites_e": {"S1": -0.62, "S2": -0.68}, "mean_basin_volumes_Å3": {"Cu": 13.5, "Pt": 19.8, "Sb": 19.5, "S": 21.5}}, "structure": {"cell": {"a": 3.895, "b": 16.112, "c": 6.098}, "sites": [["Cu", "4a", 0, 0.0511, 0], ["Pt", "4a", 0, 0.3305, 0.012], ["Sb", "4a", 0, 0.2674, 0.4019], ["S", "4a", 0, 0.0792, 0.6331], ["S", "4a", 0, 0.3902, 0.6425]], "relaxed_in": "r²SCAN", "starting_structure": "a calculated one, made by putting other elements into a structure from the Materials Project or the Crystallography Open Database and relaxing it with the learned potential PET-OMat"}, "ground_state": {"method": "r²SCAN", "program": "our DFT code", "energy_above_hull_meV_per_atom": 0, "magnetic_order": "none"}, "run_times": {"this_property": ["Our DFT code, r²SCAN single point with Bader charges (10 atoms, 450 k-points): 66 s on 4 vCPUs (AMD EPYC)."]}}